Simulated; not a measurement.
{"formula": "MgNi2Ga2", "space_group": "P4/mbm", "property": "optical response and colour of a metal", "method": {"name": "r²SCAN", "program": "dft", "known_error": "In our tests on 21 metals, its reflectance near 633 nm missed the measured one by 4 percentage points in the median, but by 19 to 28 in copper, TiN and AuAl₂, and in an earlier test by 38 in VN."}, "notes": ["The spectrum is that of independent particles, without local fields or spin–orbit coupling. The free electrons' damping isn't calculated, but taken as 0.1 eV. The transitions between bands are smeared by 0.1 eV, and their lifetimes, which would smooth peaks and dips, are left out.", "A reflectance is a flat surface's at normal incidence, and the colour is that of its mirror reflection in daylight. They and ε are means over polarisations. The film is free-standing and has that mean ε, and the sunlight is AM1.5G. The sphere is far smaller than the wavelength, and a value for a range is a mean over photon energy. The dip is the lowest clear local minimum from 390 to 750 nm, and its place is only rough.", "The lowest plasmon is taken as the first energy at which ε₁ rises through zero with an ε₂ under 2, or under 5 if that zero is sharp. The strongest peak of energy loss can lie far higher. Over 8 eV ε₁ often grazes zero, so the plasmon can be many eV wide, and another zero could have counted. Its energy hasn't been tested against measurement."], "structure": {"cell": {"a": 6.849, "c": 2.873}, "sites": [["Mg", "2a", 0, 0, 0], ["Ni", "4g", 0.1404, 0.6404, 0], ["Ga", "4h", 0.3457, 0.8457, 0.5]], "relaxed_in": "r²SCAN", "starting_structure": "a calculated one from the Alexandria database"}, "values": {"unscreened_plasma_energy_of_free_electrons_eV": 4.77, "least_unscreened_plasma_energy_over_polarisations_eV": 4.44, "polarisation_of_plasmon_and_onset": "along c", "lowest_plasmon_eV": 13.95, "interband_onset_eV": null, "reflectance_percent": {"450 nm": 45, "550 nm": 55, "633 nm": 62, "650 nm": 61}, "permittivity_at_633_nm": {"ε1": -6.3, "ε2": 24}, "dip_in_reflectance": {"wavelength_nm": 390, "reflectance_percent": 40}, "interband_ε2": {"0.5 eV": 27, "0.75 eV": 20, "1 eV": 31, "1.25 eV": 28, "1.5 eV": 25, "2 eV": 22, "3 eV": 11, "5 eV": 14}, "plasmonic_quality_−ε1/ε2_at_633_nm": 0.26, "colour_CIELAB": {"L*": 79, "a*": 3, "b*": 10, "C*": 11}, "sunlight_absorbed_by_an_opaque_piece_percent": 42, "daylight_through_a_10_nm_film_percent": 27, "width_of_hyperbolic_range_eV": 0.0, "absorption_of_a_small_sphere_in_water_um2_per_um3": {"400 to 700 nm": 17, "700 to 1350 nm": 5.3}, "mean_interband_ε2_from_800_to_2500_nm": 26}, "ground_state": {"method": "r²SCAN", "program": "dft", "energy_above_hull_meV_per_atom": 70, "magnetic_order": "none"}, "notes_on_the_results": {"notes": ["The free electrons' plasma energy is 4.77 eV (4.4 across c and 5.4 along c). The plasmon is given for light polarised along c, where the crystal conducts best. That polarisation's ε₁ first rises through zero at 1.17 eV, but with an ε₂ of 5.9 that is too damped to count as a plasmon. The lowest zero that is sharp, or has little loss, is the plasmon at 13.95 eV.", "Up to 8 eV, the mean ε₂ of the transitions between bands has local peaks of 31 at 1.1 eV and 15 at 4.4 eV. For light polarised along c, the ε₂ of the transitions between bands is already over 1 at 0.3 eV, the lowest energy that is looked at, so no onset is given. A clear window, in which it stays under 1 just above the plasmon, is looked for only where the plasmon lies under 5 eV.", "At 633 nm, depending on the polarisation, it reflects 64% across c and 57% along c, a contrast of 8 points by the unrounded values.", "Between 0.5 and 5 eV, a small sphere of it in water absorbs with its most prominent peak at 1.13 eV, where its cross-section for each volume is 8.9 μm² per μm³ and ε is −3.2 + 5.6i for the polarisation that absorbs most. By 5 eV that cross-section has risen further, to 39. The sphere's plasmon needs ε₁ near −3.5 and a small ε₂.", "From 1.18 eV to 1.88 eV, ε₁ is negative for one polarisation and positive for another, and that is the widest of several such stretches. But to count as hyperbolic it has to be larger in size than ε₂ in both, and no such range is 0.05 eV wide. Within that stretch it comes nearest at 1.36 eV, where ε is −5.9 + 33i across c and 11 + 11i along c."]}, "run_times": {"this_property": ["r²SCAN single point with independent-particle optics (10 atoms, 450 k-points, 225-point k-mesh for the optics, 137 bands, k·p interpolation between the k-points): 2.3 min on 4 vCPUs (Intel Xeon)."]}}